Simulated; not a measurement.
{"material": "amorphous Si₀.₈Sr₀.₂O₁.₈ on SiGe", "family": "amorphous insulators on silicon, germanium and other cubic channels", "design": {"channel": "SiGe", "host": "Si", "guest": "Sr", "share": 0.2, "nitrogen": 0}, "what": "one periodic stack of amorphous Si₀.₈Sr₀.₂O₁.₈ and SiGe(001), with two interfaces", "formula": "Sr9Ge44O97Si80", "method": "A stack is periodic, with two abrupt interfaces on SiGe(001), and has no native oxide, interlayer, hydrogen or fixed charge. The insulator has just enough extra anions to take the electrons of the faces' cut bonds. The channel is an unstrained, ordered cell of eight atoms, and not a random alloy. The insulator was melted and quenched between the faces by the learned potential PET-MAD, with every mass set to 25 u, under restraints that keep the channel whole, its back bonds free of anions, the anions apart and the film unpolarised. Then r²SCAN relaxed it for up to about eight steps at one k-point, with the channel's inner planes held, and lined up the two sides by the potentials at their atoms. The insulator's edges are medians over 6 cells of the glass alone, which PET-MAD quenched and r²SCAN relaxed. They are from PBE0 with 1/ε∞ of exact exchange, in one snapshot of PET-MAD's zero-point and 300 K vibrations. The channel's edges are HSE06's at r²SCAN's lattice, with the valence edge raised as spin–orbit coupling raises r²SCAN's. The code is our DFT code, but for the channel's lattice and spin–orbit shift and the glass's ε∞, which are VASP's.", "check_against_measurements": {"summary": "This method failed its check, against internal photoemission from one group on 12 channels and photoemission from seven groups on silicon. Between channels, a change in the insulator's conduction edge over the channel's valence edge was 0.68 eV off (root mean square), where 0.5 was allowed and predicting no change gives 0.70. A change of insulator was 0.69 eV off for electrons, against 0.64, and 0.87 for holes, against 0.92. Without silica, both were about twice as far off as predicting no change. Against internal photoemission, the conduction edges of insulators other than silica lay 0.5 eV too low on silicon, on average, and 0.5 eV too high on germanium. Barriers for holes were 0.7 eV too high on average, and Al₂O₃'s and HfO₂'s on silicon 0.9 to 2.3 eV too high. Nine of the alloy channels weren't compared, SiGe among them. The channel's gap, which the barrier for electrons subtracts, is unchecked, as are the density, the permittivity and the bonds.", "properties": {}}, "caveats": ["The potential feels no long-range field, and it sets where the ions near the interface end up, and so the interface's dipole. Melting eight pairs again in r²SCAN moved their mean barriers by up to 0.7 eV, and the standard errors leave that out.", "A stack has a gap if r²SCAN gives it over 0.3 eV at its one k-point. The others are averaged in, and the mean is unsound if they are the majority.", "By our own rule, a cell is partly crystallised if its cations' strongest Bragg peak is over half a perfect crystal's. Glassy ones have 0.15 to 0.4 of it, and some lie between.", "The hybrid's gaps of these glasses can miss those of real films by about 2 eV either way. Silica's is 9.9 eV against a measured 8.9 (Afanas'ev and Stesmans, 2000)."], "this_stack": {"electron_barrier_ev": 3.294, "hole_barrier_ev": 4.019, "r2scan_gap_at_one_k_point_ev": 0.61}, "mean_of_all_stacks": {"electron_barrier_ev": 3.106, "hole_barrier_ev": 4.207, "percent_with_a_gap": 60.0}, "partly_crystallised": false, "strongest_bragg_peak_of_the_cations": 0.18, "mean_atom_of_the_channel_faces": {"bonds_to_insulator_anions": 2.0, "bonds_to_insulator_cations": 0.0, "bonds_along_the_face": 0.0, "share_with_under_four_bonds": 0.062}, "largest_force_left_ev_angstrom": 0.069, "quench_ps": 13.8, "structure_from_learned_potential": {"lattice_angstrom": [[11.106, 0.0, 0.0], [0.0, 11.106, 0.0], [0.0, 0.0, 32.403]], "sites_fractional": [["Si", 0.9724, 0.9539, 0.4232], ["Ge", 0.2369, 0.2778, 0.4204], ["Si", 0.9554, 0.4958, 0.4522], ["Ge", 0.2788, 0.7768, 0.4354], ["Si", 0.4826, 0.9923, 0.43], ["Ge", 0.792, 0.2599, 0.4249], ["Si", 0.5709, 0.5268, 0.4378], ["Ge", 0.7568, 0.7519, 0.4157], ["Si", 0.0979, 0.3961, 0.3846], ["Ge", 0.376, 0.1325, 0.3875], ["Si", 0.1281, 0.8637, 0.3859], ["Ge", 0.396, 0.6185, 0.396], ["Si", 0.6362, 0.3781, 0.3886], ["Ge", 0.8965, 0.1172, 0.382], ["Si", 0.6161, 0.8852, 0.3839], ["Ge", 0.8997, 0.6087, 0.387], ["Si", 0.0097, 0.2527, 0.3408], ["Ge", 0.2457, 0.0027, 0.3442], ["Si", 0.0078, 0.7446, 0.3427], ["Ge", 0.2544, 0.5052, 0.3468], ["Si", 0.5074, 0.2552, 0.3449], ["Ge", 0.7478, 0.0057, 0.3422], ["Si", 0.5, 0.7472, 0.3447], ["Ge", 0.7537, 0.5014, 0.3432], ["Si", 0.1223, 0.125, 0.2999], ["Ge", 0.3778, 0.375, 0.2999], ["Si", 0.1223, 0.625, 0.2999], ["Ge", 0.3778, 0.875, 0.2999], ["Si", 0.6223, 0.125, 0.2999], ["Ge", 0.8778, 0.375, 0.2999], ["Si", 0.6223, 0.625, 0.2999], ["Ge", 0.8778, 0.875, 0.2999], ["Si", 0.0027, 0.0, 0.2571], ["Ge", 0.2472, 0.25, 0.2571], ["Si", 0.0027, 0.5, 0.2571], ["Ge", 0.2472, 0.75, 0.2571], ["Si", 0.5027, 0.0, 0.2571], ["Ge", 0.7472, 0.25, 0.2571], ["Si", 0.5027, 0.5, 0.2571], ["Ge", 0.7472, 0.75, 0.2571], ["Si", 0.1223, 0.375, 0.2142], ["Ge", 0.3778, 0.125, 0.2142], ["Si", 0.1223, 0.875, 0.2142], ["Ge", 0.3778, 0.625, 0.2142], ["Si", 0.6223, 0.375, 0.2142], ["Ge", 0.8778, 0.125, 0.2142], ["Si", 0.6223, 0.875, 0.2142], ["Ge", 0.8778, 0.625, 0.2142], ["Si", 0.0027, 0.25, 0.1714], ["Ge", 0.2472, 0.0, 0.1714], ["Si", 0.0027, 0.75, 0.1714], ["Ge", 0.2472, 0.5, 0.1714], ["Si", 0.5027, 0.25, 0.1714], ["Ge", 0.7472, 0.0, 0.1714], ["Si", 0.5027, 0.75, 0.1714], ["Ge", 0.7472, 0.5, 0.1714], ["Si", 0.1223, 0.125, 0.1285], ["Ge", 0.3778, 0.375, 0.1285], ["Si", 0.1223, 0.625, 0.1285], ["Ge", 0.3778, 0.875, 0.1285], ["Si", 0.6223, 0.125, 0.1285], ["Ge", 0.8778, 0.375, 0.1285], ["Si", 0.6223, 0.625, 0.1285], ["Ge", 0.8778, 0.875, 0.1285], ["Si", 0.0054, 0.9996, 0.0875], ["Ge", 0.2534, 0.2501, 0.0836], ["Si", 0.0062, 0.497, 0.0867], ["Ge", 0.2451, 0.7572, 0.0869], ["Si", 0.5083, 0.9995, 0.0842], ["Ge", 0.7403, 0.2518, 0.0825], ["Si", 0.4996, 0.5033, 0.0857], ["Ge", 0.7468, 0.7506, 0.0868], ["Si", 0.1297, 0.3852, 0.0418], ["Ge", 0.3867, 0.1211, 0.0395], ["Si", 0.1265, 0.8835, 0.0429], ["Ge", 0.3791, 0.6404, 0.0457], ["Si", 0.6096, 0.3823, 0.0386], ["Ge", 0.8809, 0.1174, 0.0454], ["Si", 0.6323, 0.8769, 0.0418], ["Ge", 0.8842, 0.6276, 0.0474], ["Si", 0.0238, 0.2294, 0.0095], ["Ge", 0.2377, 0.0205, 0.9942], ["Si", 0.0011, 0.7563, 0.0061], ["Ge", 0.2172, 0.5618, 0.0018], ["Si", 0.4758, 0.2652, 0.9943], ["Ge", 0.7953, 0.9645, 0.998], ["Si", 0.5209, 0.74, 0.0024], ["Ge", 0.7431, 0.5291, 0.0013], ["O", 0.5291, 0.8947, 0.6916], ["Si", 0.9708, 0.1672, 0.6336], ["Sr", 0.2277, 0.9532, 0.6107], ["Si", 0.3549, 0.3645, 0.7515], ["O", 0.9115, 0.8759, 0.7654], ["O", 0.2868, 0.9964, 0.9417], ["O", 0.4709, 0.7837, 0.9601], ["O", 0.8012, 0.5427, 0.948], ["Si", 0.7976, 0.6225, 0.8236], ["Si", 0.1136, 0.2347, 0.5614], ["O", 0.0905, 0.4932, 0.4725], ["O", 0.7932, 0.8889, 0.5863], ["O", 0.5652, 0.3648, 0.6565], ["O", 0.0254, 0.729, 0.5207], ["O", 0.0979, 0.6639, 0.9839], ["Si", 0.1541, 0.421, 0.6918], ["O", 0.0613, 0.3691, 0.7266], ["O", 0.4458, 0.6342, 0.569], ["O", 0.1386, 0.3394, 0.9389], ["O", 0.6993, 0.4493, 0.5491], ["O", 0.9945, 0.241, 0.5913], ["O", 0.5783, 0.2453, 0.9584], ["O", 0.7489, 0.4979, 0.6288], ["O", 0.4237, 0.4933, 0.7578], ["O", 0.6646, 0.6713, 0.5832], ["O", 0.917, 0.2514, 0.6719], ["Si", 0.7288, 0.9997, 0.9032], ["O", 0.4571, 0.0613, 0.885], ["O", 0.6327, 0.6445, 0.9924], ["Si", 0.3599, 0.7119, 0.8532], ["O", 0.0717, 0.7057, 0.752], ["O", 0.456, 0.2583, 0.7426], ["Si", 0.6501, 0.12, 0.4954], ["O", 0.6739, 0.6967, 0.8324], ["Sr", 0.9997, 0.9476, 0.7011], ["O", 0.1426, 0.569, 0.6898], ["Si", 0.5866, 0.3392, 0.9198], ["O", 0.6799, 0.1179, 0.8766], ["O", 0.2915, 0.5183, 0.5188], ["O", 0.9499, 0.3975, 0.9002], ["O", 0.3191, 0.4133, 0.8946], ["O", 0.7952, 0.782, 0.5168], ["O", 0.4932, 0.8253, 0.6139], ["O", 0.6094, 0.2395, 0.5209], ["O", 0.757, 0.0358, 0.9513], ["O", 0.4654, 0.8073, 0.8414], ["Si", 0.7748, 0.9615, 0.6287], ["Si", 0.8231, 0.4633, 0.9065], ["O", 0.131, 0.3703, 0.6474], ["O", 0.1475, 0.9326, 0.5311], ["O", 0.5237, 0.4687, 0.932], ["Si", 0.9844, 0.0484, 0.8783], ["O", 0.6358, 0.3653, 0.7776], ["O", 0.5179, 0.2876, 0.8802], ["O", 0.6524, 0.647, 0.4438], ["O", 0.2585, 0.9928, 0.8548], ["Si", 0.7298, 0.444, 0.7505], ["O", 0.2284, 0.1773, 0.5819], ["Si", 0.7956, 0.9158, 0.5377], ["O", 0.9396, 0.2924, 0.9734], ["O", 0.8432, 0.0922, 0.6257], ["O", 0.5467, 0.61, 0.648], ["O", 0.6797, 0.5147, 0.7088], ["Si", 0.1625, 0.8808, 0.8588], ["Sr", 0.627, 0.6963, 0.9139], ["O", 0.5646, 0.4498, 0.4807], ["Sr", 0.6809, 0.7898, 0.7197], ["Si", 0.9993, 0.7817, 0.7871], ["Si", 0.8934, 0.6743, 0.5211], ["Si", 0.9507, 0.2758, 0.7207], ["Si", 0.5882, 0.3837, 0.5253], ["O", 0.8779, 0.5968, 0.5649], ["O", 0.3034, 0.5566, 0.956], ["O", 0.0754, 0.1595, 0.5199], ["Si", 0.5081, 0.9429, 0.6466], ["O", 0.8772, 0.5807, 0.4835], ["O", 0.5391, 0.1649, 0.8127], ["O", 0.3857, 0.8958, 0.4463], ["O", 0.6506, 0.8863, 0.8969], ["O", 0.7247, 0.3576, 0.9083], ["O", 0.2344, 0.751, 0.4868], ["Si", 0.0478, 0.022, 0.5107], ["O", 0.2891, 0.3777, 0.706], ["O", 0.2594, 0.3233, 0.4725], ["O", 0.2416, 0.768, 0.8746], ["O", 0.672, 0.1496, 0.7454], ["O", 0.8029, 0.5481, 0.8668], ["O", 0.4232, 0.6246, 0.887], ["Si", 0.3904, 0.6307, 0.7675], ["Si", 0.2715, 0.3065, 0.9241], ["Si", 0.577, 0.2302, 0.7691], ["O", 0.6479, 0.8948, 0.7889], ["O", 0.2631, 0.1886, 0.896], ["O", 0.8141, 0.888, 0.6686], ["Si", 0.3171, 0.0533, 0.8968], ["O", 0.8637, 0.8656, 0.4385], ["O", 0.7605, 0.16, 0.4665], ["Sr", 0.8067, 0.0472, 0.7965], ["O", 0.2022, 0.7424, 0.5732], ["O", 0.4058, 0.0413, 0.6383], ["O", 0.0048, 0.0984, 0.8333], ["O", 0.9182, 0.9856, 0.5279], ["Si", 0.169, 0.6982, 0.7134], ["O", 0.8551, 0.9837, 0.8785], ["O", 0.9964, 0.1584, 0.9109], ["O", 0.7815, 0.5478, 0.781], ["O", 0.0698, 0.9338, 0.8924], ["O", 0.9768, 0.1514, 0.744], ["O", 0.301, 0.4744, 0.6011], ["O", 0.8894, 0.3666, 0.4502], ["O", 0.6869, 0.005, 0.5238], ["Sr", 0.3488, 0.2791, 0.633], ["O", 0.4696, 0.3991, 0.5532], ["Si", 0.0049, 0.292, 0.9285], ["O", 0.2688, 0.3264, 0.7874], ["Si", 0.3736, 0.5098, 0.5614], ["O", 0.1224, 0.1357, 0.9898], ["Si", 0.5461, 0.1543, 0.862], ["O", 0.5386, 0.0722, 0.4671], ["O", 0.1535, 0.807, 0.6821], ["O", 0.9214, 0.6969, 0.8189], ["Si", 0.6291, 0.4916, 0.6605], ["Sr", 0.6839, 0.1937, 0.6736], ["O", 0.0722, 0.0748, 0.6471], ["O", 0.9039, 0.8448, 0.9822], ["O", 0.832, 0.3508, 0.7357], ["O", 0.3233, 0.6392, 0.8123], ["Si", 0.5325, 0.6886, 0.6045], ["Si", 0.388, 0.5189, 0.9188], ["O", 0.1247, 0.3726, 0.5418], ["Si", 0.5775, 0.7885, 0.8092], ["Sr", 0.1631, 0.1525, 0.7918], ["Si", 0.1605, 0.7829, 0.5287], ["O", 0.3036, 0.689, 0.7334], ["O", 0.6361, 0.0104, 0.6313], ["O", 0.3551, 0.2987, 0.966], ["O", 0.5179, 0.7049, 0.7713], ["Si", 0.1917, 0.4255, 0.501], ["O", 0.0497, 0.0093, 0.461], ["Si", 0.7457, 0.5508, 0.5817], ["Sr", 0.1072, 0.5543, 0.6058], ["O", 0.1037, 0.8516, 0.8145]]}, "structure_after_r2scan": {"lattice_angstrom": [[11.106, 0.0, 0.0], [0.0, 11.106, 0.0], [0.0, 0.0, 32.403]], "sites_fractional": [["Si", 0.9656, 0.9599, 0.4195], ["Ge", 0.2217, 0.2876, 0.4181], ["Si", 0.9334, 0.5054, 0.451], ["Ge", 0.2653, 0.7823, 0.4337], ["Si", 0.4665, 0.9991, 0.4293], ["Ge", 0.7796, 0.2652, 0.4238], ["Si", 0.5558, 0.532, 0.4353], ["Ge", 0.7436, 0.7601, 0.415], ["Si", 0.0853, 0.4033, 0.3803], ["Ge", 0.3652, 0.1394, 0.3868], ["Si", 0.1213, 0.8663, 0.3838], ["Ge", 0.3845, 0.6236, 0.3961], ["Si", 0.6273, 0.3815, 0.3879], ["Ge", 0.8856, 0.1241, 0.3813], ["Si", 0.6047, 0.8924, 0.3841], ["Ge", 0.8862, 0.6159, 0.3882], ["Si", 0.0066, 0.2501, 0.3394], ["Ge", 0.244, 0.0023, 0.3431], ["Si", 0.0037, 0.7413, 0.3425], ["Ge", 0.2533, 0.5029, 0.3457], ["Si", 0.5037, 0.2549, 0.3441], ["Ge", 0.7438, 0.0037, 0.3419], ["Si", 0.4967, 0.7478, 0.3447], ["Ge", 0.7514, 0.5003, 0.343], ["Si", 0.1223, 0.125, 0.2999], ["Ge", 0.3778, 0.375, 0.2999], ["Si", 0.1223, 0.625, 0.2999], ["Ge", 0.3778, 0.875, 0.2999], ["Si", 0.6223, 0.125, 0.2999], ["Ge", 0.8778, 0.375, 0.2999], ["Si", 0.6223, 0.625, 0.2999], ["Ge", 0.8778, 0.875, 0.2999], ["Si", 0.0027, 0.0, 0.2571], ["Ge", 0.2472, 0.25, 0.2571], ["Si", 0.0027, 0.5, 0.2571], ["Ge", 0.2472, 0.75, 0.2571], ["Si", 0.5027, 0.0, 0.2571], ["Ge", 0.7472, 0.25, 0.2571], ["Si", 0.5027, 0.5, 0.2571], ["Ge", 0.7472, 0.75, 0.2571], ["Si", 0.1223, 0.375, 0.2142], ["Ge", 0.3778, 0.125, 0.2142], ["Si", 0.1223, 0.875, 0.2142], ["Ge", 0.3778, 0.625, 0.2142], ["Si", 0.6223, 0.375, 0.2142], ["Ge", 0.8778, 0.125, 0.2142], ["Si", 0.6223, 0.875, 0.2142], ["Ge", 0.8778, 0.625, 0.2142], ["Si", 0.0027, 0.25, 0.1714], ["Ge", 0.2472, 0.0, 0.1714], ["Si", 0.0027, 0.75, 0.1714], ["Ge", 0.2472, 0.5, 0.1714], ["Si", 0.5027, 0.25, 0.1714], ["Ge", 0.7472, 0.0, 0.1714], ["Si", 0.5027, 0.75, 0.1714], ["Ge", 0.7472, 0.5, 0.1714], ["Si", 0.1223, 0.125, 0.1285], ["Ge", 0.3778, 0.375, 0.1285], ["Si", 0.1223, 0.625, 0.1285], ["Ge", 0.3778, 0.875, 0.1285], ["Si", 0.6223, 0.125, 0.1285], ["Ge", 0.8778, 0.375, 0.1285], ["Si", 0.6223, 0.625, 0.1285], ["Ge", 0.8778, 0.875, 0.1285], ["Si", 0.0029, 0.0007, 0.0876], ["Ge", 0.2507, 0.2513, 0.0831], ["Si", 0.0031, 0.4976, 0.0866], ["Ge", 0.2449, 0.7569, 0.0869], ["Si", 0.5066, 0.0002, 0.0839], ["Ge", 0.7376, 0.251, 0.0824], ["Si", 0.4967, 0.5041, 0.0854], ["Ge", 0.7448, 0.7503, 0.0869], ["Si", 0.1215, 0.3818, 0.0412], ["Ge", 0.3799, 0.1176, 0.0384], ["Si", 0.1211, 0.8801, 0.0434], ["Ge", 0.3739, 0.6368, 0.0446], ["Si", 0.6021, 0.3788, 0.0378], ["Ge", 0.8738, 0.1137, 0.045], ["Si", 0.6269, 0.873, 0.0416], ["Ge", 0.8769, 0.623, 0.0466], ["Si", 0.0156, 0.2254, 0.0089], ["Ge", 0.2271, 0.0158, 0.9943], ["Si", 0.9953, 0.7531, 0.0067], ["Ge", 0.2094, 0.5571, 0.0019], ["Si", 0.4648, 0.2629, 0.9935], ["Ge", 0.7895, 0.9575, 0.9982], ["Si", 0.5152, 0.7375, 0.0017], ["Ge", 0.7334, 0.5251, 0.0006], ["O", 0.5266, 0.9404, 0.6891], ["Si", 0.9344, 0.166, 0.6292], ["Sr", 0.2039, 0.972, 0.6012], ["Si", 0.3556, 0.3494, 0.7454], ["O", 0.8888, 0.8556, 0.7581], ["O", 0.2712, 0.9867, 0.941], ["O", 0.4616, 0.7791, 0.9595], ["O", 0.7896, 0.5324, 0.9466], ["Si", 0.7798, 0.6182, 0.8223], ["Si", 0.085, 0.2435, 0.5584], ["O", 0.0709, 0.5048, 0.4696], ["O", 0.8008, 0.8958, 0.581], ["O", 0.5506, 0.3514, 0.6528], ["O", 0.0001, 0.7374, 0.5182], ["O", 0.0911, 0.66, 0.9843], ["Si", 0.1442, 0.3893, 0.6916], ["O", 0.0605, 0.3175, 0.7252], ["O", 0.4285, 0.6358, 0.5684], ["O", 0.1228, 0.3337, 0.9376], ["O", 0.6679, 0.4668, 0.5486], ["O", 0.9664, 0.2448, 0.5885], ["O", 0.5634, 0.2432, 0.9564], ["O", 0.7299, 0.4995, 0.6275], ["O", 0.4096, 0.487, 0.7462], ["O", 0.6423, 0.6838, 0.5882], ["O", 0.8923, 0.2456, 0.6699], ["Si", 0.7142, 0.993, 0.903], ["O", 0.4396, 0.0512, 0.8824], ["O", 0.6254, 0.641, 0.9904], ["Si", 0.3409, 0.6988, 0.848], ["O", 0.0568, 0.6856, 0.7557], ["O", 0.4656, 0.2516, 0.7382], ["Si", 0.6332, 0.1291, 0.4946], ["O", 0.652, 0.6863, 0.8303], ["Sr", 0.9811, 0.9318, 0.6952], ["O", 0.1348, 0.5333, 0.7006], ["Si", 0.568, 0.3354, 0.9173], ["O", 0.6615, 0.1142, 0.8793], ["O", 0.2682, 0.5285, 0.5168], ["O", 0.9311, 0.3832, 0.8981], ["O", 0.3009, 0.4074, 0.8939], ["O", 0.769, 0.7869, 0.5131], ["O", 0.4537, 0.8094, 0.6227], ["O", 0.5922, 0.2501, 0.5194], ["O", 0.7471, 0.0249, 0.951], ["O", 0.4429, 0.7975, 0.8359], ["Si", 0.7522, 0.964, 0.6215], ["Si", 0.8076, 0.4557, 0.9044], ["O", 0.1145, 0.3665, 0.6451], ["O", 0.1243, 0.9394, 0.5279], ["O", 0.5062, 0.4655, 0.9294], ["Si", 0.9696, 0.0422, 0.877], ["O", 0.632, 0.3604, 0.7786], ["O", 0.496, 0.2797, 0.879], ["O", 0.6396, 0.65, 0.4417], ["O", 0.2409, 0.9848, 0.8542], ["Si", 0.723, 0.4376, 0.7496], ["O", 0.2007, 0.1845, 0.5785], ["Si", 0.7797, 0.9224, 0.5326], ["O", 0.9271, 0.2836, 0.9728], ["O", 0.8011, 0.1034, 0.6208], ["O", 0.522, 0.593, 0.6483], ["O", 0.6666, 0.4967, 0.7071], ["Si", 0.1426, 0.8756, 0.8543], ["Sr", 0.6089, 0.6894, 0.9126], ["O", 0.5418, 0.4576, 0.4788], ["Sr", 0.6619, 0.8027, 0.7165], ["Si", 0.9779, 0.7739, 0.7849], ["Si", 0.8687, 0.6804, 0.5201], ["Si", 0.928, 0.2546, 0.7184], ["Si", 0.5638, 0.3934, 0.5236], ["O", 0.8519, 0.6101, 0.5648], ["O", 0.2894, 0.5555, 0.9546], ["O", 0.0501, 0.1666, 0.5171], ["Si", 0.4856, 0.9441, 0.642], ["O", 0.8535, 0.5811, 0.4845], ["O", 0.5332, 0.1584, 0.8122], ["O", 0.3723, 0.9, 0.4459], ["O", 0.6378, 0.879, 0.8947], ["O", 0.7037, 0.3557, 0.9035], ["O", 0.2123, 0.7572, 0.4846], ["Si", 0.03, 0.0299, 0.5051], ["O", 0.2818, 0.3411, 0.7012], ["O", 0.2408, 0.3351, 0.4701], ["O", 0.2166, 0.7543, 0.8652], ["O", 0.6739, 0.1449, 0.7467], ["O", 0.7909, 0.5433, 0.8651], ["O", 0.4013, 0.6209, 0.8849], ["Si", 0.3781, 0.6197, 0.7623], ["Si", 0.2569, 0.3005, 0.9242], ["Si", 0.577, 0.2248, 0.7698], ["O", 0.6302, 0.8855, 0.7863], ["O", 0.2508, 0.1811, 0.8969], ["O", 0.7886, 0.8977, 0.6635], ["Si", 0.3006, 0.0444, 0.8961], ["O", 0.858, 0.8723, 0.4358], ["O", 0.7438, 0.1663, 0.4654], ["Sr", 0.7975, 0.0312, 0.7954], ["O", 0.1781, 0.7522, 0.5709], ["O", 0.3851, 0.0438, 0.6326], ["O", 0.9913, 0.0955, 0.8322], ["O", 0.8964, 0.9903, 0.5162], ["Si", 0.147, 0.6719, 0.716], ["O", 0.838, 0.9823, 0.8762], ["O", 0.9854, 0.1479, 0.9109], ["O", 0.7694, 0.5478, 0.7786], ["O", 0.0501, 0.9221, 0.8891], ["O", 0.9432, 0.1261, 0.7405], ["O", 0.2756, 0.4852, 0.5992], ["O", 0.8772, 0.3712, 0.4491], ["O", 0.6692, 0.0144, 0.5236], ["Sr", 0.3339, 0.2877, 0.6245], ["O", 0.4413, 0.4026, 0.5506], ["Si", 0.9901, 0.2829, 0.9277], ["O", 0.2778, 0.3147, 0.7838], ["Si", 0.3484, 0.5169, 0.5591], ["O", 0.1142, 0.1324, 0.9888], ["Si", 0.5302, 0.1468, 0.8618], ["O", 0.522, 0.0782, 0.4668], ["O", 0.1109, 0.7579, 0.6786], ["O", 0.8997, 0.6999, 0.8193], ["Si", 0.6133, 0.478, 0.6592], ["Sr", 0.6222, 0.1581, 0.6754], ["O", 0.0318, 0.064, 0.6397], ["O", 0.8984, 0.8403, 0.9819], ["O", 0.8349, 0.3521, 0.738], ["O", 0.3181, 0.6149, 0.8082], ["Si", 0.5066, 0.6817, 0.6075], ["Si", 0.3698, 0.5148, 0.917], ["O", 0.101, 0.379, 0.5385], ["Si", 0.559, 0.7779, 0.8056], ["Sr", 0.131, 0.1708, 0.7862], ["Si", 0.1358, 0.7887, 0.5258], ["O", 0.2857, 0.6899, 0.7321], ["O", 0.6084, 0.9881, 0.6168], ["O", 0.3412, 0.2963, 0.9662], ["O", 0.504, 0.6967, 0.7661], ["Si", 0.1688, 0.4353, 0.4985], ["O", 0.048, 0.0188, 0.456], ["Si", 0.722, 0.5618, 0.582], ["Sr", 0.0973, 0.5835, 0.6165], ["O", 0.0776, 0.8572, 0.8098]]}, "definitions": "The barrier for holes is the channel's valence edge less the insulator's, and that for electrons is the insulator's conduction edge less the channel's. By our own rule, the glass's valence edge passes over one filled level for every 20 anions, which in oxides usually puts it 0.2 to 0.7 eV under the highest, and with nitrogen can put it further. Its conduction edge passes over up to as many empty levels that are spread over fewer than ten atoms.", "run_times": ["r²SCAN and HSE06 on the channel's crystal in our DFT code (8 atoms): 40 s on 16 vCPUs (AMD EPYC).", "melt, quench and vibrations of the glass with PET-MAD, 6 runs (112 atoms): 2,653 to 2,902 s each on 4 vCPUs (AMD EPYC).", "r²SCAN relaxation of the glass in our DFT code, 6 runs (112 atoms): 242 to 534 s each on 16 vCPUs (AMD EPYC, Intel Xeon).", "levels of the glass in our DFT code, once with HSE06 and twice with dielectric-dependent PBE0, 6 runs (112 atoms): 227 to 497 s each on 16 vCPUs (AMD EPYC, Intel Xeon).", "melt and quench of the insulator on the channel with PET-MAD, 10 runs (230 atoms): 450 to 1,558 s each on 16 vCPUs (AMD EPYC, Intel Xeon).", "r²SCAN relaxation of the stack in our DFT code, 10 runs (230 atoms): 196 to 459 s each on 16 vCPUs (AMD EPYC, Intel Xeon)."]}